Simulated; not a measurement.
{"formula": "La2NiNpS5", "space_group": "Cmc2_1", "property": "orbital make-up of the electronic states", "method": {"name": "r²SCAN, with Löwdin's projections of the states", "program": "our DFT code", "known_error": "In our tests on 61 crystals, our DFT code and VASP agreed within 0.05 eV on a centre and 1 point on a share nine times in ten, but another choice of orbitals often changes a share by 10 to 60% of itself, and typically moves a centre by 0.1 eV, or by 0.3 for an early metal's d and 0.7 for a metal's p."}, "notes": ["Our DFT code projects the states on free atoms' orbitals, made orthogonal by Löwdin's method, and our own script averages over energy, so counts and shares are approximate.", "A shell's centre is the mean energy of the middle 80% of its filled states, over all its element's atoms, and its marks are the means around their 10% and 90% points. Its count includes its share of the bonds, so a formally empty shell has one too.", "Energies are from the Fermi level, and states are counted down to −12 eV, or −17 for La 5d, Np 6d and S 3p. A shell may have gaps between its marks, so its centre is a mean and needn't be a level. Weight in a distant band can pull a mark far out, and the centre too.", "In reality the 5f states of Np are much changed by spin–orbit coupling and by correlation, which are left out, so their figures are only a rough guide.", "Densities of states are of both spins, and are converged to about 5%, except beside narrow peaks and in dips. Those at the Fermi level are averaged over about 0.1 eV, so beside a steep edge they take in its tail.", "The rest of the states lies in shells that aren't named, such as most elements' outer s, or in no orbital, as between the atoms. Most metals' empty p shells aren't projected on, so their neighbours' counts and shares take in part of that weight.", "The d shells of La and Np are wide enough to take in part of the neighbours' states, so their weight in the filled states and at the Fermi level can be too high.", "The f shell of La is empty in the free atom, so its count is mixed in from other states, and its weight in the filled states and at the Fermi level depends much on the projection.", "The remaining notes are on the crystal's structure and ground state.", "A partly filled 5f shell has several states in r²SCAN, and a calculation can end in one that is up to 0.1 eV per atom above the lowest, with another gap and another ranking of the magnetic orders. In our tests, r²SCAN's volumes for metals with moments on uranium, plutonium or americium ran from 6% too small to 15% too large.", "The ground state's moments on neptunium are the spins alone, without the orbital moments that spin–orbit coupling brings. The real moments on neptunium, and their order, may be quite different, and in many such metals they vanish.", "DFT can miss strong correlation in the 5f bands of neptunium, so the real states at the Fermi level may be quite different.", "Without a U, r²SCAN can turn an insulating sulfide or selenide with moments into a metal, as r²SCAN did GaV₄S₈ in our tests, though most such metals had no gap in HSE06 either.", "r²SCAN can give a metal moments that are too large, or that the real one lacks, and can choose the wrong order."], "caution": "The crystal's structure or ground state is in some doubt; see the notes after the results.", "values": {"filled_shells": {"La 5d": {"electrons_per_atom": 1.8, "centre_eV": null, "lower_mark_eV": null, "upper_mark_eV": -1.5}, "La 4f": {"electrons_per_atom": 0.2, "centre_eV": -2.61, "lower_mark_eV": -4.3, "upper_mark_eV": -0.5}, "Ni 3d": {"electrons_per_atom": 8.7, "centre_eV": -1.91, "lower_mark_eV": -4.2, "upper_mark_eV": -0.6}, "Np 6d": {"electrons_per_atom": 2.1, "centre_eV": null, "lower_mark_eV": null, "upper_mark_eV": -1.2}, "Np 5f": {"electrons_per_atom": 4.1, "centre_eV": -0.83, "lower_mark_eV": -2.5, "upper_mark_eV": -0.4}, "S 3p": {"electrons_per_atom": 4.6, "centre_eV": -3.73, "lower_mark_eV": -5.1, "upper_mark_eV": -2.0}}, "states_at_the_fermi_level_per_eV_per_atom": 0.39, "mean_states_per_eV_per_atom_in_ranges_from_the_fermi_level": {"−1.5 to 0 eV": 0.76, "−0.3 to 0 eV": 0.29, "0 to 0.3 eV": 0.34, "0 to 1.5 eV": 0.44}, "shares_at_the_fermi_level_percent": {"Ni 3d": 37, "Np 5f": 22, "S 3p": 17, "Np 6d": 10, "La 5d": 7, "La 4f": 3, "the rest": 4}, "states_at_the_fermi_level_per_eV_per_atom_of_its_element": {"La 5d": 0.13, "La 4f": 0.051, "Ni 3d": 1.3, "Np 6d": 0.37, "Np 5f": 0.78, "S 3p": 0.12}}, "structure": {"cell": {"a": 3.957, "b": 16.788, "c": 12.118}, "sites": [["La", "4a", 0, 0.1164, 0], ["La", "4a", 0, 0.1164, 0.3464], ["Ni", "4a", 0, 0.4469, 0.0751], ["Np", "4a", 0, 0.1787, 0.677], ["S", "4a", 0, 0.0158, 0.6568], ["S", "4a", 0, 0.3037, 0.3393], ["S", "4a", 0, 0.3163, 0.0151], ["S", "4a", 0, 0.3435, 0.6719], ["S", "4a", 0, 0.4963, 0.4073]], "relaxed_in": "r²SCAN", "starting_structure": "a calculated one from the Alexandria database"}, "ground_state": {"method": "r²SCAN", "program": "our DFT code", "energy_above_hull_meV_per_atom": 65, "magnetic_order": "antiferromagnetic", "kind_of_order_is_decided_in_this_method": false}, "notes_on_the_results": {"notes": ["Part of La 5d lies far down, among the s bands, which pull its lower mark down to −12.1 eV, and can pull its centre too, which comes out at −4.52 eV, so neither is given as a value.", "Part of Np 6d lies far down, among the s bands, which pull its lower mark down to −13.3 eV, and can pull its centre too, which comes out at −4.91 eV, so neither is given as a value.", "Within 1.5 eV of the Fermi level the density of states, per eV and atom and averaged over about 0.1 eV, is highest (1.40) at −0.75 eV. It stays above half of that from −1.13 to −0.53 eV. Within 1.5 eV of the Fermi level it is lowest (0.14) at +0.55 eV.", "The remaining notes are on the crystal's structure and ground state.", "The magnetic order is undecided, since the lowest states are too close to rank with confidence."]}, "run_times": {"this_property": ["Our DFT code, r²SCAN single point with density of states (36 atoms, 81 k-points, 408-point k-mesh for the density of states, spin-polarised): 25 min on 32 vCPUs (Intel Xeon)."]}}